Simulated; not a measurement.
{"formula": "Ba2Au3Ga5", "space_group": "Ibam", "property": "Bader charges", "method": {"name": "r²SCAN, with Bader's analysis of the density", "program": "our DFT code", "known_error": "In our tests on over 100 crystals, our DFT code's and VASP's mean charges of an element differed by 0.01 e in the median, and by about 0.3 e at most, in perchlorates, where our DFT code's match a calculation with all the electrons."}, "notes": ["Sites are numbered by element in the order of the structure's list, and are given only where an element's atoms differ by 0.05 e or more.", "A Bader charge is not an oxidation state: in a salt it's usually smaller, and in an alloy it also counts how the atoms share the space.", "Our own script averages the atoms' charges, and gives any maximum of the density on a bond between two like atoms of a non-metal or metalloid to those atoms.", "Electrons between the atoms, as in an electride, count as an atom's unless the density has a maximum there.", "The values leave out spin–orbit coupling."], "values": {"mean_charges_e": {"Ba": 1.29, "Au": -1.03, "Ga": 0.1}, "charges_of_unlike_sites_e": {"Au1": -0.83, "Au2": -1.13, "Ga1": 0.35, "Ga2": 0.05, "Ga3": 0.03}, "mean_basin_volumes_Å3": {"Ba": 25.5, "Au": 27.1, "Ga": 18.8}}, "structure": {"cell": {"a": 10.828, "b": 12.939, "c": 6.459}, "sites": [["Ba", "8j", 0.2461, 0.3746, 0], ["Au", "4a", 0, 0, 0.25], ["Au", "8j", 0.1215, 0.6269, 0], ["Ga", "4b", 0.5, 0, 0.25], ["Ga", "8g", 0, 0.2448, 0.25], ["Ga", "8j", 0.1309, 0.1243, 0]], "relaxed_in": "r²SCAN", "starting_structure": "a calculated one from the Open Quantum Materials Database"}, "ground_state": {"method": "r²SCAN", "program": "our DFT code", "energy_above_hull_meV_per_atom": 7, "magnetic_order": "none"}, "run_times": {"this_property": ["Our DFT code, r²SCAN single point with Bader charges (20 atoms, 256 k-points): 26 s on 16 vCPUs (AMD EPYC)."]}}